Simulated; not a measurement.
{"film": "amorphous Ta₃N₅", "guest": "Ga", "charge": "+3", "method": "Plane-wave PAW DFT in our DFT code, at Γ, in fixed periodic cells with one added atom of the guest. Many starts were proposed by a learned potential, and r²SCAN found every structure here, with a cutoff of 330 eV, coarse grids and a held total spin. Energies are single points at those structures, with a free spin and the program's search for lower electronic states, in r²SCAN, r²SCAN+rVV10 and PBEsol at 570 eV, and in HSE06 and DD-PBE0 at 510 eV. (The cutoffs are smooth, and the program's warnings quote their upper ends, 10% higher.) Another method may prefer another site, spin or path than r²SCAN's. DD-PBE0 is PBE0 with 1/ε∞ of exact exchange, here 0.11. A full shell with a wide gap was tested for a magnetic state only in r²SCAN. There is no spin–orbit coupling, and no thermal or zero-point term. A cell's highest filled and lowest empty Kohn–Sham levels are given where they lie at the guest, shifted for its images, which can put them outside the gap.", "cells": "The film is modelled by 5 periodic cells, with no surface, which were chosen from 8 for a low energy and a wide gap. They were quenched from the melt, with springs to keep hot anions from pairing: 3 by the learned potential NEP89, under 1 GPa, at a median of about 40 K/ps and 2 by the learned potential PET-MAD-S 1.6 at a median of about 300 K/ps. The learned potential PET-MAD-S 1.6 then annealed each briefly and kept whichever of 230 or more local disturbances lowered it, and r²SCAN+rVV10 relaxed it to zero stress. This record uses 2 of them.", "check_against_measurements": "This film and charge haven't been checked. In the method's main check, which it missed, singly charged ions' barriers in SiO₂ and As₂Se₃ were about a quarter too low. Six looser comparisons were from 56% too low to 31% too high, and four disputed or doubtful measurements were missed by factors of 2 to 9.", "known_errors": "Cells' barriers scatter by a median 21% of their mean. A missed chain leaves a barrier too high, and a missed site too low. Searched twice as hard from another seed, 11 barriers under 2.8 eV moved by a mean of 7% (37% at worst). Higher ones are usually too high: 11 moved by a mean of 12% (39% at worst), mostly downwards. The RPA, at r²SCAN's structures, differed from 113 full shells' barriers by a mean of 4%, and VASP's r²SCAN from 14 barriers by 1%. In cells four times as large, 9 barriers at charge +1 moved by a mean of 1.4%, and 3 other saddles weren't found again. Real films have rarer and deeper traps, and other defects, than a few small cells do.", "film_alone": {"atoms_in_a_cell": {"N": 70, "Ta": 42}, "density_g_per_cm3": 10.28, "r²SCAN_permittivity_at_Γ_as_a_median_of_three_cells": {"static": 42.15, "optical": 8.98}, "gap_at_Γ_eV": {"r²SCAN": 1.71, "r²SCAN+rVV10": 1.7, "PBEsol": 1.41, "HSE06": 2.33, "DD-PBE0": 2.14}}, "definitions": "A cell's barrier is the highest top on the lowest chain of hops found that takes the guest from its lowest site to a site at least 10 Å away, and counts from the lowest site. The search, in r²SCAN, pulled the guest from the low sites in many directions, ran elastic bands between some of them, converged the saddles that mattered, and relaxed to both sides of each. The other methods were run only at the first site and r²SCAN's one or two highest tops, so they can miss their own highest. It's that atom's own barrier, with no field and no other defect. The charge is the whole cell's, and the barrier has no correction for its images. The film's strain energy is that of its atoms as they stand, with the guest taken away, over the untouched film. Its lasting change compares the last site with the first, each emptied and relaxed. Two of the film's atoms count as bonded up to 0.33 Å over their covalent radii's sum, unless both are Si, Ge, B or P and they share two or more N, O or C neighbours. A bond is listed as broken or made only if their distance also changes by over 0.5 Å, and a metal's contacts with metals, Si or Ge aren't listed.", "this_charge's_mean_energy_over_the_stablest_at_mid-gap_eV": {"r²SCAN": 0.0, "HSE06": 0.0}, "mean_barrier_eV": {"r²SCAN": 3.45, "r²SCAN+rVV10": 3.46, "PBEsol": 2.96, "HSE06": 3.29, "DD-PBE0": 3.36}, "methods_spread_percent_of_r²SCAN's": 14, "methods_agree_on_the_cells'_order": true, "rates": {"about": "log₁₀ of the rate a second of such a move, from each method's mean barrier, with an assumed prefactor of 10¹³ a second, no field, and the film and the charge unchanged. An error of 0.2 eV is 1.5 powers of ten at 400 °C.", "100 °C": {"r²SCAN": -33.6, "r²SCAN+rVV10": -33.7, "PBEsol": -27.0, "HSE06": -31.4, "DD-PBE0": -32.4, "r²SCAN's_slowest_and_fastest_cells": [-38.2, -29.1]}, "400 °C": {"r²SCAN": -12.8, "r²SCAN+rVV10": -12.9, "PBEsol": -9.2, "HSE06": -11.6, "DD-PBE0": -12.2, "r²SCAN's_slowest_and_fastest_cells": [-15.4, -10.3]}}, "by_cell": {"cell 1": {"search": "7 paths that a learned potential proposed, 196 pulls and 14 bands met 109 sites and 27 converged saddles, in 9,852 force calls, of which the last 4,859 gained little or nothing.", "barrier_eV": {"r²SCAN": 3.79, "r²SCAN+rVV10": 3.81, "PBEsol": 3.33, "HSE06": 3.6, "DD-PBE0": 3.76}, "r²SCAN": {"lowest_site": {"film's_bonds_changed": "none", "neighbours_Å": "N 1.96, N 2.00, N 2.03, N 2.13", "guest's_Bader_charge_e": 1.7, "cell's_moment_μB": 0, "film's_strain_energy_eV": 3.05, "atoms_within_3.6_Å_of_the_guest_xyz": "N 1.54 -0.14 -1.20; N -0.44 -1.53 1.20; N -1.53 0.89 -1.00; N 0.94 1.81 0.63; N -2.61 0.26 1.68; Ta -3.15 0.04 -0.16; Ta 2.44 1.81 -0.94; N -2.64 -1.64 -0.97; Ta -1.47 -1.11 2.90; N 2.20 -0.04 2.66; Ta -1.28 2.26 -2.31; Ta 2.67 -1.83 -1.24"}, "highest_top": {"distance_from_the_lowest_site_Å": 7.2, "film's_bonds_changed_since_then": {"broken": {"Ta–N": 3}, "made": {"Ta–N": 4}}, "neighbours_Å": "N 1.85, N 1.97, N 2.01, N 2.07, N 2.27, Ta 2.47", "guest's_Bader_charge_e": 1.65, "cell's_moment_μB": 0, "film's_strain_energy_eV": 4.4, "atoms_within_3.6_Å_of_the_guest_xyz": "N 1.54 0.65 -0.79; N -1.16 1.38 0.78; N -1.22 -0.19 -1.59; N 0.92 -0.45 1.80; N -1.27 -1.62 0.95; Ta -1.15 0.02 2.18; N 1.49 -1.75 -1.13; Ta 0.57 -0.67 -2.47; Ta 2.64 -0.54 0.87; Ta -2.32 -1.69 -0.89; Ta -2.10 1.93 -1.56; Ta 2.53 2.21 -0.54; N 0.95 3.34 0.12; N -0.41 2.81 -2.02"}, "hops": [{"top_eV": 3.79, "neighbours_at_the_top_Å": "N 1.85, N 1.97, N 2.01, N 2.07, N 2.27, Ta 2.47", "next_site_eV": 2.26, "neighbours_there_Å": "N 1.92, N 1.96, N 2.01, N 2.01", "guest_moves_Å": 7.4, "film's_largest_move_Å": 1.0, "lesser_sites_passed": 10}, {"top_eV": 2.76, "neighbours_at_the_top_Å": "N 1.91, N 1.92, N 2.12, N 2.41", "next_site_eV": 1.21, "neighbours_there_Å": "N 1.83, N 1.90, N 1.96, N 2.01", "guest_moves_Å": 2.3, "film's_largest_move_Å": 0.9}, {"top_eV": 3.39, "neighbours_at_the_top_Å": "N 1.84, N 1.85, N 2.00, N 2.40, Ta 2.71", "next_site_eV": 2.41, "neighbours_there_Å": "N 1.93, N 1.94, N 1.95, N 1.96", "guest_moves_Å": 3.1, "film's_largest_move_Å": 0.8, "lesser_sites_passed": 1}, {"top_eV": 3.6, "neighbours_at_the_top_Å": "N 1.92, N 1.96, N 2.08, N 2.25", "next_site_eV": 1.45, "neighbours_there_Å": "N 1.87, N 1.94, N 1.96, N 2.00", "guest_moves_Å": 2.7, "film's_largest_move_Å": 2.3, "lesser_sites_passed": 4}, {"top_eV": 2.67, "neighbours_at_the_top_Å": "N 1.86, N 1.88, N 1.91, N 2.05", "next_site_eV": 1.49, "neighbours_there_Å": "N 1.84, N 1.88, N 1.90, N 1.97", "guest_moves_Å": 1.2, "film's_largest_move_Å": 1.8, "lesser_sites_passed": 2}, {"top_eV": 2.44, "top_is": "a site with next to no barrier beside it", "neighbours_at_the_top_Å": "N 1.84, N 1.91, N 2.08, N 2.11, N 2.22, Ta 2.58", "next_site_eV": 2.44, "neighbours_there_Å": "N 1.84, N 1.91, N 2.08, N 2.11, N 2.22, Ta 2.58", "guest_moves_Å": 1.1, "film's_largest_move_Å": 0.3}], "film's_bonds_changed_at_the_end": {"broken": {"Ta–N": 5}, "made": {"Ta–N": 7}}, "lasting_change_in_the_film_eV": 0.79}}, "cell 2": {"search": "7 paths that a learned potential proposed, 201 pulls and 17 bands met 111 sites and 40 converged saddles, in 10,316 force calls, of which the last 5,404 gained little or nothing.", "barrier_eV": {"r²SCAN": 3.12, "r²SCAN+rVV10": 3.11, "PBEsol": 2.6, "HSE06": 2.97, "DD-PBE0": 2.96}, "r²SCAN": {"lowest_site": {"film's_bonds_changed": {"broken": {"Ta–N": 5}, "made": {"Ta–N": 4}}, "neighbours_Å": "N 1.91, N 1.93, N 1.99, N 2.06, N 2.24", "guest's_Bader_charge_e": 1.77, "cell's_moment_μB": 0, "film's_strain_energy_eV": 3.62, "atoms_within_3.6_Å_of_the_guest_xyz": "N 1.66 -0.75 -0.60; N -1.65 0.54 -0.85; N 0.31 1.02 1.68; N -0.83 -1.88 -0.12; N 0.79 1.62 -1.34; N 0.91 -1.93 1.94; Ta 2.52 0.74 -1.59; Ta 1.90 -2.52 0.12; Ta -2.83 -1.45 -0.33; Ta 2.05 2.08 1.31; Ta -1.25 2.08 -2.12; Ta 0.86 -0.39 3.22; Ta -0.86 -3.01 1.41; Ta -3.06 1.51 0.48; N -2.72 0.46 2.11"}, "highest_top": {"distance_from_the_lowest_site_Å": 3.6, "film's_bonds_changed_since_then": {"broken": {"Ta–N": 5}, "made": {"Ta–N": 8}}, "neighbours_Å": "N 1.84, N 1.86, N 2.00, N 2.24, N 2.40", "guest's_Bader_charge_e": 1.58, "cell's_moment_μB": 0, "film's_strain_energy_eV": 4.69, "atoms_within_3.6_Å_of_the_guest_xyz": "N -0.32 0.91 -1.57; N -0.54 -0.62 1.67; N 1.96 -0.35 0.27; N -0.47 1.96 0.98; N 0.12 -2.34 -0.47; Ta 1.14 -1.89 1.45; Ta -1.78 2.03 -0.41; Ta 2.22 0.05 -1.71; Ta -0.20 1.29 2.74; N -2.37 -2.18 0.49; N -3.13 0.80 0.54; Ta -2.69 -0.71 1.84; N -1.31 -1.35 -2.82; Ta -1.66 -2.64 -1.41; N 1.67 -1.52 -2.67; N 1.92 -0.84 2.85"}, "hops": [{"top_eV": 2.26, "neighbours_at_the_top_Å": "N 1.95, N 1.96, N 1.98, N 2.02, N 2.31", "next_site_eV": 1.39, "neighbours_there_Å": "N 1.95, N 1.97, N 2.02, N 2.06, N 2.15", "guest_moves_Å": 2.8, "film's_largest_move_Å": 1.1, "lesser_sites_passed": 4}, {"top_eV": 3.12, "neighbours_at_the_top_Å": "N 1.84, N 1.86, N 2.00, N 2.24, N 2.40", "next_site_eV": 0.76, "neighbours_there_Å": "N 1.89, N 1.89, N 1.94, N 2.03", "guest_moves_Å": 4.2, "film's_largest_move_Å": 0.9, "lesser_sites_passed": 1}, {"top_eV": 0.96, "neighbours_at_the_top_Å": "N 1.91, N 2.00, N 2.01, N 2.01", "next_site_eV": 0.37, "neighbours_there_Å": "N 1.90, N 1.94, N 2.03, N 2.09, N 2.33", "guest_moves_Å": 0.2, "film's_largest_move_Å": 1.0, "lesser_sites_passed": 1}, {"top_eV": 1.27, "top_is": "the highest point of a pull or a band, as no saddle converged", "neighbours_at_the_top_Å": "N 1.95, N 1.98, N 1.99, N 2.28", "next_site_eV": 0.98, "neighbours_there_Å": "N 1.90, N 1.94, N 1.99, N 2.05", "guest_moves_Å": 1.6, "film's_largest_move_Å": 0.9}, {"top_eV": 1.94, "neighbours_at_the_top_Å": "N 1.90, N 1.96, N 1.97, N 2.00", "next_site_eV": 1.64, "neighbours_there_Å": "N 1.87, N 1.92, N 1.97, N 2.02", "guest_moves_Å": 3.0, "film's_largest_move_Å": 2.0, "lesser_sites_passed": 6}, {"top_eV": 1.82, "top_is": "the highest point of a pull or a band, as no saddle converged", "neighbours_at_the_top_Å": "N 1.84, N 1.90, N 1.97, N 2.16", "next_site_eV": 0.46, "neighbours_there_Å": "N 1.86, N 1.92, N 1.96, N 1.98", "guest_moves_Å": 1.0, "film's_largest_move_Å": 1.1}], "film's_bonds_changed_at_the_end": {"broken": {"Ta–N": 8}, "made": {"Ta–N": 11}}, "lasting_change_in_the_film_eV": 0.34}}}, "doubts": ["Some of these results are doubtful; see the notes after them."], "notes_on_the_results": {"doubts": ["In cell 1 the guest leaves the film damaged, so a lower way probably exists, which may be a collective one."]}, "run_times": ["further relaxations at one charge, in r²SCAN at the searches' cutoff, in our DFT code, 2 runs (113 atoms): 2,092 to 4,677 s each on 8 vCPUs (AMD EPYC, Intel Xeon).", "a stretch of the search for hops, in r²SCAN at the searches' cutoff, in our DFT code, 6 runs (113 atoms): 2,677 to 7,651 s each on 16 vCPUs (AMD EPYC 9755, Intel Xeon, Intel Xeon 6975P-C).", "searches for saddles and their ends with a learned potential, and not DFT, 4 runs (113 atoms): 587 to 788 s each on one shared H100.", "saddles from proposed paths, in r²SCAN at the searches' cutoff, in our DFT code, 2 runs (113 atoms): 8,808 to 9,867 s each on 8 vCPUs (Intel Xeon).", "bands that could complete a lower chain, in r²SCAN at the searches' cutoff, in our DFT code, 2 runs (113 atoms): 39 to 54 s each on one H100.", "single points in r²SCAN, with the search for lower states, in our DFT code, 8 runs (112 to 113 atoms): 117 to 1,004 s each on 8 vCPUs (AMD EPYC 9755).", "single points in r²SCAN, then r²SCAN+rVV10, then PBEsol, with the search for lower states, in our DFT code, 5 runs (113 atoms): 217 to 254 s each on 8 vCPUs (AMD EPYC 9755).", "single points in HSE06, then DD-PBE0, with the search for lower states, in our DFT code, 5 runs (113 atoms): 19 to 20 s each on one H100.", "relaxations of the film with the guest taken out, in r²SCAN at the searches' cutoff, in our DFT code, 2 runs (112 atoms): 375 to 397 s each on 4 vCPUs (AMD EPYC 9755)."]}